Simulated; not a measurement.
{"series": "On MgF₂(110), one Mg atom takes one tfac after another", "what_changes": "their number", "about": "These values are gathered from the members' own records, and the series may have further members that aren't given here. A pair of members is compared in the methods that have both. The methods disagree on it if two put it in opposite orders, each by more than any stated margin, and it's otherwise too close to tell if one is within that margin. Signs are counted likewise. A percentage is null where the mean size is within the margin. Agreement between methods doesn't show that they're right.", "quantities": [{"quantity": "the energy of the whole removal from this site, in eV", "methods_and_checks": ["A model of a step in thermal atomic layer etching. Materials and reagents are varied systematically, so this pair needn't be a known or workable etch. Each value is the energy of its equation's right side less the left, so a large positive one is a very unfavourable step. What isn't in square brackets is a gas. Each gas is the one written molecule, though some would condense or form dimers, as those of Al and Ga do strongly. Plane-wave PAW DFT, with no zero-point terms. Learned potentials proposed the structures, r²SCAN+rVV10 converged them, and any other method is a single point on those. RPBE has no dispersion term, so can put a state that dispersion binds, as it does a large adsorbed molecule, far too high. This sort missed our check against the temperatures at which chlorosilanes and TiCl₄ begin to etch fluoride powders, which tests only an order. Over 17 cases, the energy of an atom's whole removal from one flat face in r²SCAN+rVV10 put 28 of 38 like pairs (74%) in the measured order, where the mark was 75% and chance gives 50%. Those cases rest on seven slabs, and no other ligand or sort of surface was tested. With two or more ligands on the atom, one search alone can miss a far lower form. "], "members": [{"member": "1", "note": "[surface] + Htfac → [vacancy] + MgF(tfac) + HF. In r²SCAN+rVV10 the vacancy can heal by 1.0 eV.", "r²SCAN+rVV10": 5.35, "HSE06-D3(BJ)": 5.06, "rev-vdW-DF2": 4.69, "RPBE": 3.7, "ωB97M-V": 5.06}, {"member": "2", "note": "[surface] + 2 Htfac → [vacancy] + Mg(tfac)₂ + 2 HF. In r²SCAN+rVV10 the vacancy can heal by 1.0 eV.", "r²SCAN+rVV10": 4.51, "HSE06-D3(BJ)": 4.21, "rev-vdW-DF2": 3.98, "RPBE": 3.08, "ωB97M-V": 4.21}], "agreement": {"margin": 0.03, "all methods but RPBE": {"on_each_member's_sign": {"agree": 2, "disagree": 0}, "on_each_pair's_order": {"agree": 1, "disagree": 0}}, "all methods": {"on_each_member's_sign": {"agree": 2, "disagree": 0}, "on_each_pair's_order": {"agree": 1, "disagree": 0}}, "HSE06-D3(BJ) against r²SCAN+rVV10": {"on_each_member's_sign": {"agree": 2, "disagree": 0}, "on_each_pair's_order": {"agree": 1, "disagree": 0}, "mean_difference": -0.295, "mean_absolute_difference_as_percent_of_the_mean_size": 6.0, "mean_absolute_difference_in_changes_between_members_as_percent_of_their_mean_size": 1.2}, "rev-vdW-DF2 against r²SCAN+rVV10": {"on_each_member's_sign": {"agree": 2, "disagree": 0}, "on_each_pair's_order": {"agree": 1, "disagree": 0}, "mean_difference": -0.595, "mean_absolute_difference_as_percent_of_the_mean_size": 12.1, "mean_absolute_difference_in_changes_between_members_as_percent_of_their_mean_size": 15.5}, "ωB97M-V against r²SCAN+rVV10": {"on_each_member's_sign": {"agree": 2, "disagree": 0}, "on_each_pair's_order": {"agree": 1, "disagree": 0}, "mean_difference": -0.295, "mean_absolute_difference_as_percent_of_the_mean_size": 6.0, "mean_absolute_difference_in_changes_between_members_as_percent_of_their_mean_size": 1.2}, "RPBE against r²SCAN+rVV10": {"on_each_member's_sign": {"agree": 2, "disagree": 0}, "on_each_pair's_order": {"agree": 1, "disagree": 0}, "mean_difference": -1.54, "mean_absolute_difference_as_percent_of_the_mean_size": 31.2, "mean_absolute_difference_in_changes_between_members_as_percent_of_their_mean_size": 26.2}}}, {"quantity": "the energy of the whole removal from the bulk crystal, in eV", "methods_and_checks": ["A model of a step in thermal atomic layer etching. Materials and reagents are varied systematically, so this pair needn't be a known or workable etch. Each value is the energy of its equation's right side less the left, so a large positive one is a very unfavourable step. What isn't in square brackets is a gas. Each gas is the one written molecule, though some would condense or form dimers, as those of Al and Ga do strongly. Plane-wave PAW DFT, with no zero-point terms. Learned potentials proposed the structures, r²SCAN+rVV10 converged them, and any other method is a single point on those. RPBE has no dispersion term, so can put a state that dispersion binds, as it does a large adsorbed molecule, far too high. This sort missed our check against the temperatures at which chlorosilanes and TiCl₄ begin to etch fluoride powders, which tests only an order. Over 17 cases, the energy of an atom's whole removal from one flat face in r²SCAN+rVV10 put 28 of 38 like pairs (74%) in the measured order, where the mark was 75% and chance gives 50%. Those cases rest on seven slabs, and no other ligand or sort of surface was tested. With two or more ligands on the atom, one search alone can miss a far lower form. "], "members": [{"member": "1", "note": "[Mg's share of the crystal] + Htfac → MgF(tfac) + HF.", "r²SCAN+rVV10": 3.51, "HSE06-D3(BJ)": 3.34, "rev-vdW-DF2": 3.09, "RPBE": 2.37, "ωB97M-V": 3.29}, {"member": "2", "note": "[Mg's share of the crystal] + 2 Htfac → Mg(tfac)₂ + 2 HF.", "r²SCAN+rVV10": 2.68, "HSE06-D3(BJ)": 2.5, "rev-vdW-DF2": 2.38, "RPBE": 1.75, "ωB97M-V": 2.43}], "agreement": {"margin": 0.03, "all methods but RPBE": {"on_each_member's_sign": {"agree": 2, "disagree": 0}, "on_each_pair's_order": {"agree": 1, "disagree": 0}}, "all methods": {"on_each_member's_sign": {"agree": 2, "disagree": 0}, "on_each_pair's_order": {"agree": 1, "disagree": 0}}, "HSE06-D3(BJ) against r²SCAN+rVV10": {"on_each_member's_sign": {"agree": 2, "disagree": 0}, "on_each_pair's_order": {"agree": 1, "disagree": 0}, "mean_difference": -0.175, "mean_absolute_difference_as_percent_of_the_mean_size": 5.7, "mean_absolute_difference_in_changes_between_members_as_percent_of_their_mean_size": 1.2}, "rev-vdW-DF2 against r²SCAN+rVV10": {"on_each_member's_sign": {"agree": 2, "disagree": 0}, "on_each_pair's_order": {"agree": 1, "disagree": 0}, "mean_difference": -0.36, "mean_absolute_difference_as_percent_of_the_mean_size": 11.6, "mean_absolute_difference_in_changes_between_members_as_percent_of_their_mean_size": 14.5}, "ωB97M-V against r²SCAN+rVV10": {"on_each_member's_sign": {"agree": 2, "disagree": 0}, "on_each_pair's_order": {"agree": 1, "disagree": 0}, "mean_difference": -0.235, "mean_absolute_difference_as_percent_of_the_mean_size": 7.6, "mean_absolute_difference_in_changes_between_members_as_percent_of_their_mean_size": 3.6}, "RPBE against r²SCAN+rVV10": {"on_each_member's_sign": {"agree": 2, "disagree": 0}, "on_each_pair's_order": {"agree": 1, "disagree": 0}, "mean_difference": -1.03, "mean_absolute_difference_as_percent_of_the_mean_size": 33.4, "mean_absolute_difference_in_changes_between_members_as_percent_of_their_mean_size": 25.3}}}]}